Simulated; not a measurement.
{"film": "amorphous In–Ga–Zn oxide (In:Ga:Zn = 2:1:3)", "defect": "one added H", "method": "Plane-wave PAW DFT in VASP 6.6.1, with the potentials In_d, Ga_d_GW, Zn, O and H, at 450 eV, in a periodic amorphous cell of about 72 metal atoms, made self-consistent at the one k-point (¼, ¼, ¼). Each run begins with a rough one in PBEsol, which in a charged cell gives a BRMIX warning, as it starts from neutral atoms. Every run is a single point at a structure that r²SCAN relaxed in our DFT code, in a cell that a learned potential had quenched. A defect's structure is a minimum from a search about one site. It needn't be the lowest there, nor its charge the stable one. The cell has one defect for about 100 O, and a uniform background cancels any charge. Its O are matched to the perfect film's by the least movement, which also names any vacant site, and a distance from the defect is from the nearest of that site and its H. The O K edge is the absorption of X-rays by one O's 1s electron, in the dipole approximation, as the mean of three polarisations. The cell is made self-consistent, without spin, with a whole 1s electron or half of one taken from that O and from the cell, in the meta-GGA r²SCAN or LAK. With that density held, the empty levels are found at four special k-points. A line's energy is its level, plus the cost in total energy of the whole hole in the same functional, plus one constant for each method, which puts crystalline ZnO's highest peak at 537.6 eV, the median of seven published spectra, which span 1.1 eV. Lines are Gaussians, 1 eV wide at half height, and there are no vibrations or excitations of a second electron. Everything is for 528 to 548 eV. The edge is where the cross-section first reaches 0.25 Mb, the mean energy is weighted by it, and a peak is a maximum that stands out by 3% of the highest. An initial-state shift is the depth of r²SCAN's 1s level with no hole, less the mean in the perfect cell. For that, the levels of the half of the atoms that lie furthest from the defect are aligned with the perfect cell's. The O is the hydroxyl's, or at a vacancy the one within 4 Å whose level the vacancy changes most, up or down. It's compared with the O at the same site of the perfect film. A film's spectrum would be the mean over all its O. The initial-state shifts aren't corrected for the charged defect's periodic images or background. In, Ga and Zn count as bonded to O within 2.65, 2.35 and 2.5 Å, and to H within 2.45, 2.2 and 2.25, and H to O within 1.3.", "film's_making": "The film is modelled by 7 cubic, periodic and stoichiometric cells of 162 atoms, with no surface and no hydrogen of their own. A learned potential cooled each from a melt, at 10 K/ps from 1,900 to 700 K, at no pressure. 3 more of this film's cells were dropped for beginning to crystallise. r²SCAN relaxed the cells to zero pressure, though a cube keeps a shear stress of about 1 GPa, and aged them: it put a vacancy (neutral, and +2) or a proton at each O, or a hydride beside each metal atom, relaxed, undid that and relaxed again, and kept any form that was over 0.04 eV lower with no O–O or metal–metal bond. A wider search can still find lower ones. A sputtered or ALD film isn't made so, and its structure may differ.", "known_errors": "At three sites in r²SCAN with a whole hole, a 3×3×3 mesh in place of the four k-points changed the cross-section by 1% on average, and moved the edge and peaks by at most 0.1 eV, though a faint peak can come or go. No larger cell was tried, and no second code has repeated a spectrum.", "lab_check": "Six measured peaks of crystalline β-Ga₂O₃, In₂O₃ and Mg(OH)₂ were compared with our nearest ones. On the scale that we had fixed beforehand, from the highest peaks of ZnO and MgO, r²SCAN's with a whole hole were 1.0 eV off on average, or 30% of the peaks' spacing, which misses our bar of 15%. That matched different peaks of MgO, so after seeing the spectra we set the scale here on ZnO alone. On it the miss is 0.5 eV (15%) with a whole hole in either functional, which is no fresh test. Half a hole does as well on the oxides, but gives no separate first peak in the hydroxide. The heights weren't checked, and we found no measured spectrum of a film like these or of a defect.", "series": "O K edges: added H atoms in amorphous In–Ga–Zn oxide (In:Ga:Zn = 2:1:3)", "cell": {"name": "cell 6, site 119", "atoms_with_no_defect": "In24 Ga12 Zn36 O90", "side_Å": 12.56, "film's_density_g/cm³": 6.06}, "charge": "+1", "hydrogen_is": "a hydroxyl", "atoms_within_4_Å_of_the_defect_or_described_below,_by_their_numbers_in_this_cell,_xyz_in_Å": "H 162: 0.00 0.00 0.00; O 141: -0.11 -0.67 -0.79; O 120: 0.37 1.01 1.03; In 11: 1.94 -0.74 -1.12; Zn 66: -0.87 -2.27 0.27; Zn 36: -1.36 1.95 0.87; Zn 69: -2.13 -0.28 -1.39; Zn 63: 0.27 0.00 2.69; O 157: -1.97 1.68 -1.05; Zn 41: -0.29 1.86 -2.09; O 140: -0.79 -1.65 2.14; Zn 58: 2.22 1.53 1.15; O 131: 1.68 1.22 -2.18; O 151: -2.64 -1.53 0.03; O 119: 1.89 -2.41 0.61; O 142: 3.36 0.10 0.26; Zn 38: -2.72 -0.93 2.02; O 105: -2.74 1.13 1.92; O 92: 2.03 -1.18 2.88; O 85: -2.06 -1.25 -3.12; O 123: -0.19 -3.96 -0.47", "O": "atom 141", "is": "a hydroxyl's O", "neighbours_(and_how_many_O_each_metal_has)": "Zn at 2.06 Å (4 O), In at 2.08 Å (5 O), Zn at 2.14 Å (5 O); H at 1.037 Å", "from_the_defect_Å": 1.04, "in_the_perfect_film": "Zn at 2.04 Å (4 O), Ga at 2.06 Å (5 O), In at 2.08 Å (6 O), Zn at 2.13 Å (5 O)", "moved_from_there_Å": 0.94, "initial-state_shift_in_r²SCAN_eV": 0.57, "of_which_the_change_from_the_perfect_film_eV": 0.83, "absorption_in_the_perfect_film": {"cross-section_in_Mb_at_every_0.5_eV_from_528_eV": {"r²SCAN, whole hole": "0.00 0.00 0.00 0.00 0.01 0.04 0.09 0.19 0.32 0.41 0.57 0.73 0.81 0.88 0.93 0.94 0.98 0.90 0.73 0.66 0.67 0.72 0.85 0.96 0.88 0.67 0.50 0.39 0.35 0.36 0.36 0.31 0.26 0.22 0.20 0.22 0.23 0.27 0.30 0.32 0.32", "r²SCAN, half a hole": "0.00 0.00 0.00 0.01 0.03 0.07 0.14 0.25 0.34 0.47 0.60 0.65 0.71 0.83 0.90 1.02 1.13 1.01 0.84 0.78 0.77 0.89 1.12 1.27 1.16 0.89 0.67 0.54 0.50 0.50 0.45 0.39 0.31 0.27 0.26 0.26 0.30 0.33 0.34 0.34 0.34", "LAK, whole hole": "0.00 0.00 0.00 0.00 0.01 0.04 0.10 0.20 0.31 0.39 0.56 0.73 0.79 0.86 0.92 0.92 0.96 0.87 0.70 0.63 0.64 0.69 0.80 0.91 0.85 0.65 0.48 0.38 0.34 0.35 0.35 0.30 0.25 0.22 0.20 0.22 0.23 0.27 0.29 0.31 0.32"}, "peaks_in_eV_(and_Mb)": {"r²SCAN, whole hole": "536.0 (0.98), 539.5 (0.96)", "r²SCAN, half a hole": "536.0 (1.13), 539.5 (1.27)", "LAK, whole hole": "536.0 (0.96), 539.6 (0.92)"}, "edge_eV": {"r²SCAN, whole hole": 531.71, "r²SCAN, half a hole": 531.48, "LAK, whole hole": 531.71}, "mean_energy_eV": {"r²SCAN, whole hole": 538.25, "r²SCAN, half a hole": 538.52, "LAK, whole hole": 538.24}}, "absorption_with_the_defect": {"cross-section_in_Mb_at_every_0.5_eV_from_528_eV": {"r²SCAN, whole hole": "0.00 0.00 0.00 0.00 0.00 0.00 0.00 0.03 0.09 0.18 0.29 0.35 0.40 0.49 0.59 0.63 0.66 0.76 0.88 1.06 1.12 1.03 0.94 1.06 1.25 1.29 1.10 0.76 0.58 0.55 0.48 0.41 0.40 0.38 0.32 0.28 0.25 0.26 0.26 0.28 0.31", "r²SCAN, half a hole": "0.00 0.00 0.00 0.00 0.00 0.00 0.02 0.05 0.11 0.22 0.31 0.36 0.41 0.48 0.53 0.56 0.63 0.70 0.81 0.97 0.99 0.86 0.81 0.87 0.98 1.20 1.31 1.29 1.28 1.19 0.92 0.69 0.57 0.50 0.42 0.35 0.32 0.31 0.32 0.34 0.36", "LAK, whole hole": "0.00 0.00 0.00 0.00 0.00 0.00 0.00 0.03 0.09 0.17 0.26 0.33 0.38 0.48 0.59 0.64 0.65 0.72 0.83 1.03 1.14 1.07 0.96 1.04 1.22 1.24 1.06 0.74 0.54 0.51 0.47 0.41 0.39 0.39 0.34 0.29 0.26 0.26 0.27 0.28 0.31"}, "peaks_in_eV_(and_Mb)": {"r²SCAN, whole hole": "537.9 (1.13), 540.4 (1.30)", "r²SCAN, half a hole": "537.8 (1.01), 541.0 (1.31)", "LAK, whole hole": "538.0 (1.14), 540.3 (1.25)"}, "edge_eV": {"r²SCAN, whole hole": 532.82, "r²SCAN, half a hole": 532.64, "LAK, whole hole": 532.93}, "mean_energy_eV": {"r²SCAN, whole hole": 539.48, "r²SCAN, half a hole": 540.06, "LAK, whole hole": 539.51}}, "change_from_the_perfect_film_eV": {"edge": {"r²SCAN, whole hole": 1.11, "r²SCAN, half a hole": 1.17, "LAK, whole hole": 1.22}, "mean energy": {"r²SCAN, whole hole": 1.23, "r²SCAN, half a hole": 1.54, "LAK, whole hole": 1.27}}, "run_times": ["r²SCAN ground state, with core levels and field gradients, in VASP, 2 runs (162 to 163 atoms): 612 to 740 s each on 16 vCPUs (AMD EPYC, Intel Xeon).", "r²SCAN single point with a core hole, and its absorption at that density, in VASP, 2 runs (162 to 163 atoms): 1,969 to 2,665 s each on 16 vCPUs (AMD EPYC).", "r²SCAN single point with half a core hole, and its absorption at that density, in VASP, 2 runs (162 to 163 atoms): 1,311 to 2,056 s each on 16 vCPUs (AMD EPYC).", "LAK single point with a core hole, and its absorption at that density, in VASP, 2 runs (162 to 163 atoms): 2,007 to 2,444 s each on 16 vCPUs (AMD EPYC).", "LAK ground state, with core levels and field gradients, in VASP, 2 runs (162 to 163 atoms): 703 to 814 s each on 16 vCPUs (AMD EPYC)."]}